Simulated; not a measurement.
{"formula": "Sr2Au17", "space_group": "R-3m", "property": "orbital make-up of the electronic states", "method": {"name": "r²SCAN, with Löwdin's projections of the states", "program": "our DFT code", "known_error": "In our tests on 61 crystals, our DFT code and VASP agreed within 0.05 eV on a centre and 1 point on a share nine times in ten, but another choice of orbitals often changes a share by 10 to 60% of itself, and typically moves a centre by 0.1 eV, or by 0.3 for an early metal's d and 0.7 for a metal's p."}, "notes": ["Our DFT code projects the states on free atoms' orbitals, made orthogonal by Löwdin's method, and our own script averages over energy, so counts and shares are approximate.", "A shell's centre is the mean energy of the middle 80% of its filled states, over all its element's atoms, and its marks are the means around their 10% and 90% points. Its count includes its share of the bonds, so a formally empty shell has one too.", "Energies are from the Fermi level, and states are counted down to −12 eV. A shell may have gaps between its marks, so its centre is a mean and needn't be a level. Weight in a distant band can pull a mark far out, and the centre too.", "Densities of states are of both spins, and are converged to about 5%, except beside narrow peaks and in dips. Those at the Fermi level are averaged over about 0.1 eV, so beside a steep edge they take in its tail.", "The empty d shell of Sr is projected on for the shares, and not for the counts.", "The d shell of Sr is wide enough to take in part of the neighbours' states, so its weight at the Fermi level can be too high.", "These states are calculated without spin–orbit coupling, which would split Au 5d."], "caution": "Some of these results are doubtful; see the notes after them.", "structure": {"cell": {"a": 9.676, "c": 14.015}, "sites": [["Sr", "6c", 0, 0, 0.3392], ["Au", "6c", 0, 0, 0.1013], ["Au", "9d", 0.5, 0, 0.5], ["Au", "18f", 0.3085, 0, 0], ["Au", "18h", 0.1647, 0.8353, 0.4885]], "relaxed_in": "r²SCAN", "starting_structure": "a calculated one from the Alexandria database"}, "values": {"filled_shells": {"Au 5d": {"electrons_per_atom": 9.8, "centre_eV": -4.38, "lower_mark_eV": -6.3, "upper_mark_eV": -2.5}}, "states_at_the_fermi_level_per_eV_per_atom": 0.21, "mean_states_per_eV_per_atom_in_ranges_from_the_fermi_level": {"−1.5 to 0 eV": 0.26, "−0.3 to 0 eV": 0.22, "0 to 0.3 eV": 0.3, "0 to 1.5 eV": 0.33}, "shares_at_the_fermi_level_percent": {"Au 5d": 26, "Sr 4d": 10, "the rest": 64}, "states_at_the_fermi_level_per_eV_per_atom_of_its_element": {"Sr 4d": 0.2, "Au 5d": 0.06}}, "ground_state": {"method": "r²SCAN", "program": "our DFT code", "energy_above_hull_meV_per_atom": 0, "magnetic_order": "none"}, "notes_on_the_results": {"notes": ["Within 1.5 eV of the Fermi level the density of states, per eV and atom and averaged over about 0.1 eV, is highest (0.40) at +1.10 eV. Within 1.5 eV of the Fermi level it is lowest (0.19) at −0.05 eV.", "The rest of the states lies in shells that aren't named, such as most elements' outer s, or in no orbital, as between the atoms. At the Fermi level it is so large that the named shells are a poor description. Most metals' empty p shells aren't projected on, so their neighbours' counts and shares take in part of that weight."]}, "run_times": {"this_property": ["Our DFT code, r²SCAN single point with density of states, 2 runs (19 atoms, 5×5×5 k-mesh, 9×9×9 k-mesh for the density of states): 64 to 70 s each on 16 vCPUs (Intel Xeon).", "Of these, the runs added for the analysis of the shells (methods run: r²SCAN) used 19 vCPU-minutes.", "Of these, the runs added for the analysis of the Fermi level (methods run: r²SCAN) used 17 vCPU-minutes.", "A calculation may also rest on runs that weren't added for it."]}}